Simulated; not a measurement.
{"formula": "MnCoGe", "space_group": "P3m1", "property": "dilute substitutional solute", "of": {"solute": "B", "on_the_site_of": "Ge"}, "method": {"name": "r²SCAN supercell, relaxed in a fixed cell and corrected for its strain", "program": "dft", "known_error": "In pure non-magnetic metals, plain r²SCAN missed 22 measured heats of solution by 0.13 eV on average and up to 0.5, 32 changes of volume by 0.6 Å³ and up to 3.8, with transition metals' the worst, and 18 bindings with a vacancy by 0.07 eV and up to 0.2, and all three heats at saturation were 0.3 to 0.7 eV too high; no compound was checked; no magnet was checked in this functional."}, "notes": ["One atom of B took the place of one of Ge in an antiferromagnetic supercell of 84 atoms that repeats every 10.7 Å, and the atoms were relaxed in the fixed cell. Each of two unlike sites was calculated.", "An element's sites are numbered in the order in which the structure lists them.", "The remaining notes are on the crystal's structure and ground state.", "r²SCAN puts the magnetic metals Cr, Fe and Co too low in energy beside many of their compounds, so one that has been made can seem unstable, most of all where that element is among its competing phases.", "r²SCAN can give a metal moments that are too large, or that the real one lacks, and can choose the wrong order.", "r²SCAN's large moments on Mn made several metals' volumes over 5% too large in our tests."], "caution": "The crystal's structure or ground state is in some doubt; see the notes after the results.", "values": {"replaces": "Ge", "site": ["Ge", "1b", "1/3", "2/3", 0.7558], "heat_of_solution_from_its_element_eV": -0.32, "chemical_potential_of_the_replaced_atom_for_that_heat_from_its_element_eV": 0.0, "heat_of_solution_at_saturation_eV": 0.31, "change_of_volume_Å3_per_solute_atom": -7.2}, "structure": {"cell": {"a": 4.05, "c": 5.414}, "sites": [["Mn", "1a", 0, 0, 0], ["Mn", "1a", 0, 0, 0.4982], ["Co", "1b", "1/3", "2/3", 0.218], ["Co", "1c", "2/3", "1/3", 0.7158], ["Ge", "1b", "1/3", "2/3", 0.7558], ["Ge", "1c", "2/3", "1/3", 0.2599]], "relaxed_in": "r²SCAN", "starting_structure": "a calculated one from the Materials Project"}, "ground_state": {"method": "r²SCAN", "program": "dft", "energy_above_hull_meV_per_atom": 66, "magnetic_order": "antiferromagnetic", "kind_of_order_is_decided_in_this_method": false}, "notes_on_the_results": {"notes": ["Its heat of solution on Ge1 is −0.32 eV, counted from α-rhombohedral B (space group R-3m), so dissolving it gives off heat. By these energies the host lies above a mixture of other phases, and so can't grow in equilibrium. The conditions that those would set stand in for its growth, with a chemical potential, counted from the element at 0 K, of 0.00 eV for Ge. The heat would be 0.58 eV on Ge2. At saturation the heat on Ge1 is 0.31 eV, with chemical potentials, counted from the elements at 0 K, of −0.63 eV for B and 0.00 eV for Ge, in equilibrium with elemental Ge, solid Mn₅Ge₃ from the Materials Project and solid MnB from the Materials Project. The higher the heat at saturation, the less dissolves there. The other elements' sites weren't calculated, and may be cheaper. The host lies 57 meV per atom above its competing phases of other formulas, and is taken as level with them for the chemical potentials, which is a convention: setting them by the host and some of those phases could move a heat by many times that much.", "With the B on Ge1, relaxing moves the nearest atoms: 4 Co by 0.24 to 0.71 Å inwards; 6 Mn by 0.06 Å outwards on average. The B ends 0.11 Å off the site, and as nearest neighbours has 5 Co at 1.91 to 2.10 Å and 6 Mn at 2.73 to 2.80 Å. By the cell's stress and the host's bulk modulus, each atom of B would shrink the crystal by 7.2 Å³, or 56% of a mean atom's volume. For the fixed cell's strain, 0.01 eV has been taken off its energy there. The B itself has next to no moment. The cell has a net moment of 1.76 μB.", "On Ge2 the B would change the volume by −8.0 Å³, ends 0.58 Å off the site, and has 5 Co at 1.97 to 2.12 Å.", "No site between the atoms was calculated, and B usually prefers one in a metal. Each cell was relaxed again after the B had been pushed 0.3 Å off its place, so that no symmetry could hold it. That lowered the cell's energy by 0.52 eV for the lone B on Ge1, and the results above are for that form. A lower form may still have been missed. Zero-point motion and the entropy of vibrations are left out.", "The remaining notes are on the crystal's structure and ground state.", "The crystal's structure is within 0.1 Å of space group P6_3mc.", "The crystal's relaxation began in space group P6_3/mmc with 6 atoms in the primitive cell, and didn't keep that symmetry.", "The crystal lies 66 meV per atom above another structure of this formula, one built by analogy with a form of MnRhGe, in space group Ima2.", "Another structure of this formula, one from the Materials Project in space group Pnma, lies 45 meV per atom below the crystal.", "The magnetic order is undecided, since the lowest states are too close to rank with confidence.", "Against the structure on which the magnetic orders were first compared, the lowest one's relaxation strains the crystal by up to 1.4% and shifts atoms by up to 0.14 Å."]}, "run_times": {"this_property": ["Choice of a supercell: 3 s on 16 vCPUs (AMD EPYC).", "r²SCAN single point, 3 runs (12 atoms, 1,260 k-points, spin-polarised): 2.2 to 2.6 min each on 16 vCPUs (AMD EPYC), summing to 7.3 min.", "r²SCAN single point, 3 runs (84 atoms, 180 k-points, spin-polarised): 17 to 21 min each on 32 vCPUs (Intel Xeon), summing to 57 min.", "r²SCAN relaxation in a fixed cell, 7 runs (84 atoms, 18 k-points, spin-polarised): from 5.2 min (5 steps) to 20 min (13 steps) on 16 vCPUs (AMD EPYC), summing to 80 min.", "Together these used 54 vCPU-hours.", "Its runs, timed or not, include those on the perfect crystal, but not any shared ones behind its elements' energies and its competing phases."]}}